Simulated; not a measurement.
{"formula": "LaY2In2", "space_group": "Cmcm", "property": "plasma frequency and Fermi velocity", "method": {"name": "r²SCAN", "program": "The DFT code and BoltzTraP2 26.3.1", "known_error": "In our tests on 28 metals, its plasma frequencies missed the measured ones by 13% in the median and were mostly too high, most of all in the magnets Fe and FeSn, at 1.7 and 2.6 times the measured."}, "notes": ["BoltzTraP2 interpolated the bands from 930 irreducible k-points. The sums over the Fermi surface are at 300 K, without spin–orbit coupling. The plasma frequency is Drude's, unscreened. All electrons are taken to have one mean free path λ, which isn't calculated. Correlations that make electrons heavier are left out."], "values": {"plasma_frequency_eV": 2.45, "rms_fermi_velocity_1e5_m_per_s": 2.66, "resistivity_times_mean_free_path_1e-16_ohm_m2": 23.4, "lowest_plasma_frequency_eV": 1.29, "highest_plasma_frequency_eV": 2.94, "resistivity_times_mean_free_path_along_best_axis_1e-16_ohm_m2": 15.9, "resistivity_times_mean_free_path_along_worst_axis_1e-16_ohm_m2": 74.8}, "structure": {"cell": {"a": 3.855, "b": 28.154, "c": 5.474}, "sites": [["La", "4c", 0, 0.1441, 0.25], ["Y", "4c", 0, 0.7631, 0.25], ["Y", "4c", 0, 0.9488, 0.25], ["In", "4c", 0, 0.3531, 0.25], ["In", "4c", 0, 0.5428, 0.25]], "relaxed_in": "r²SCAN", "starting_structure": "a calculated one from the Alexandria database"}, "ground_state": {"method": "r²SCAN", "program": "dft", "energy_above_hull_meV_per_atom": 108, "magnetic_order": "none"}, "notes_on_the_results": {"notes": ["The plasma frequency is 2.94 eV along c, 2.79 along a and 1.29 along b, with a root mean square of 2.45. On their own k-mesh, these sums have 0.97 states per eV and atom at the Fermi level.", "The resistivity times λ is 15.9 × 10⁻¹⁶ Ω m² along c, 19.4 along a and 74.8 along b, with a harmonic mean of 23.4."]}, "run_times": {"this_property": ["r²SCAN single point with band energies, 7 runs (10 atoms, 160 k-points): from 8 s (bands at 80 k-points) to 47 s (bands at 930 k-points) on 16 vCPUs, summing to 2.6 min.", "BoltzTraP2, band interpolation and Boltzmann transport, 4 runs (10 atoms, 8 bands): from 3 s (80 irreducible k-points) to 8 s (930 irreducible k-points) on 4 vCPUs (AMD EPYC), summing to 18 s.", "Together these used 43 vCPU-minutes."]}}